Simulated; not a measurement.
{"formula": "BiMg2O2(PO4)", "space_group": "Pnma", "property": "point defect", "of": {"defect": "V on Mg's site", "site": ["Mg", "4c", 0.4058, 0.25, 0.7984]}, "method": {"name": "HSE06 supercell at one k-point, with the atoms held where r²SCAN left them after a search in PBEsol, and corrected for its size", "program": "VASP 6.6.1, with our DFT code for the band gap and the permittivities, and pydefect 0.10.1 for the correction", "known_error": "Twelve levels of V to Ni in five semiconductors, none an oxide or halide, lay 0.2 eV too near the valence band on average and up to 0.75."}, "notes": ["Where V has a partly filled d or f shell, its levels are less sure, since its structures and spins come from semilocal functionals, and a hybrid too can misplace such a shell.", "Only the nearest neighbours are listed, so longer bonds may be left out.", "In such a compound of Bi, HSE06's gap may be too wide as well as too narrow, and the levels' depths err with it.", "The remaining notes are on the crystal's structure and ground state.", "With spin–orbit coupling a gap in r²SCAN is usually too narrow, so it needn't be nearer the real one than the gap without."], "caution": "Some of these results are doubtful; see the notes after them.", "structure": {"cell": {"a": 11.901, "b": 5.286, "c": 7.808}, "sites": [["Bi", "4c", 0.0971, 0.25, 0.0088], ["Mg", "4c", 0.4011, 0.25, 0.1906], ["Mg", "4c", 0.4058, 0.25, 0.7984], ["P", "4c", 0.1983, 0.25, 0.4823], ["O", "4c", 0.2551, 0.25, 0.3068], ["O", "4c", 0.284, 0.25, 0.6274], ["O", "8d", 0.0045, 0.5019, 0.8281], ["O", "8d", 0.1245, 0.0077, 0.4946]], "relaxed_in": "r²SCAN", "starting_structure": "a calculated one from the Materials Project"}, "values": {"host_band_gap_eV": 5.08, "stable_charges": [3, 2, 1, 0], "transition_levels": [{"charges": "+3/+2", "above_valence_band_eV": 0.96, "below_conduction_band_eV": 4.12}, {"charges": "+2/+1", "above_valence_band_eV": 1.76, "below_conduction_band_eV": 3.32}, {"charges": "+1/0", "above_valence_band_eV": 3.28, "below_conduction_band_eV": 1.8}]}, "ground_state": {"method": "r²SCAN", "program": "our DFT code", "energy_above_hull_meV_per_atom": 0, "magnetic_order": "none"}, "notes_on_the_results": {"notes": ["Charges from +3 to −1 were calculated, in a supercell of 80 atoms whose images lie 9.4 Å apart. There, at one mean-value k-point, away from Γ, VASP relaxed 28 defect structures with PBEsol, and then, with r²SCAN, the best at each charge that the defect held. A relaxation stops, often at its first step in the second functional, once it is predicted to gain under 4 meV more in the first or 8 meV in the second, and that gain is counted. One that runs out of steps may have up to 50 meV left. The size correction (after Kumagai and Oba) uses a static permittivity of 7.6 to 16.2 by axis. Of two sites it is on the one that is lowest at a charge of +3, by 0.37 eV in PBEsol. Its other charges were started only there, and on another site its levels may differ.", "VASP then ran HSE06 on five of the defect's structures and on the perfect cell, with the atoms held. Those are the states that were stable in r²SCAN or might become so, with any other spin that lay lowest in PBEsol but that neither of the two could hold, and the hybrid hasn't tested any other charge. The valence-band top is the perfect cell's highest level, moved by r²SCAN's step from its k-point to the true top, and the gap of 5.1 eV is HSE06's by our DFT code. These values leave out spin–orbit coupling, which narrows the ground state's gap by 0.45 eV.", "As the Fermi level rises through the gap, the defect's charge goes from +3 to +2, then +1, then 0. (+3/+2) lies 0.96 eV above the valence-band top and 4.12 eV below the conduction-band bottom. (+2/+1) lies 1.76 eV above the valence-band top and 3.32 eV below the conduction-band bottom. (+1/0) lies 3.28 eV above the valence-band top and 1.80 eV below the conduction-band bottom. No negative state was found to be stable in the gap (though the crossing (0/−1) lies only 0.12 eV inside the conduction band).", "Counting from the valence-band top, the study from r²SCAN's energies, in the same gap, has (+3/+2) at 1.38 eV; (+2/+1) at 2.06 eV; (+1/0) at 3.30 eV.", "At a charge of +3, it has 5 O at 1.72 to 2.05 Å, where Mg had 5 O at 1.97 to 2.08 Å. At a charge of +2, with one unpaired electron and 88% of the atoms' spin on one V, it has 5 O at 1.74 to 2.13 Å, where Mg had 5 O at 1.97 to 2.08 Å. At a charge of +1, with two unpaired electrons and 97% of the atoms' spin on one V, it has 5 O at 1.92 to 2.08 Å, where Mg had 5 O at 1.97 to 2.08 Å. At a charge of 0, with three unpaired electrons and 97% of the atoms' spin on one V, it has 5 O at 2.06 to 2.14 Å, where Mg had 5 O at 1.97 to 2.08 Å.", "At a charge of +3, HSE06 leaves a force of 0.9 eV/Å, net of any in the perfect cell, on an atom, so that state might gain up to some tenths of an eV by relaxing.", "The remaining notes are on the crystal's structure and ground state.", "The ground state's band edges weren't searched for again with spin–orbit coupling, so its gap with that may be too wide.", "Without spin–orbit coupling, a wide gap in r²SCAN of an oxide of Bi is typically within about 10% of the measured edge of absorption."]}, "run_times": {"this_property": ["Our DFT code, r²SCAN single point (40 atoms, 24 k-points): 18 s on 4 vCPUs (AMD EPYC).", "Our DFT code, HSE06 single point with band energies (40 atoms, 18 k-points, bands at 3 k-points): 3.0 min on 16 vCPUs (AMD EPYC).", "Our DFT code, r²SCAN single point with band energies (40 atoms, 54 k-points, bands at 4 k-points): 22 s on 16 vCPUs (Intel Xeon).", "Our DFT code, r²SCAN DFPT Γ-point phonons, permittivity and Born charges with their ground state (40 atoms, 24 k-points, further k-points of its own for the field's response): 3.3 min on 16 vCPUs (AMD EPYC).", "pydefect, finite-size charge corrections, 32 runs: 2 to 3 s each on 4 vCPUs, summing to 72 s.", "Its runs, timed or not, include those on the perfect crystal, and the semilocal search for the defect's structures."]}}